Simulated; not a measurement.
{"property": "segregation of a dopant, solute or vacancy to a planar fault", "host": "Al", "host_structure": "fcc", "fault": "coherent twin boundary on (1 1 1)", "guest": "Si on a site of Al", "series": ["Guests on sites of Al at the coherent twin boundary on (1 1 1) in fcc Al"], "definition": "A segregation energy is that of the cell with the guest at a site, less that with it at the reference, 9.2 Å from the fault's middle. A negative one means that the fault binds the guest.", "method": "r²SCAN in VASP 6.6.1, with plane waves and PAW, in a fixed periodic cell of 192 sites, in which the faults lie 18 Å apart and the guest 9.8 Å from its images. The learned potential PET-MAD, which knows no charge, relaxed 15 starts, with the guest or its neighbours pushed off each site. r²SCAN relaxed every atom, from each ideal site, with no shake to break a start's symmetry. It took the PAW files Al and Si, and our own optimiser moved the atoms. Any Bader charges are critic2's, on VASP's grid, and any moments are within the PAW spheres. The plane waves had a cutoff of 350 eV, with Gaussian smearing of 0.2 eV, and energies are taken to zero width. It was relaxed on 4×4×1 k-points, and its energy is on 10×10×2. Each final structure was run with and without spin, on the coarser mesh, and the lower state kept. PBEsol and RPBE repeated the main sites as single points on r²SCAN's structures, at 350 and 350 eV. The structures were scaled by 1.007 for PBEsol and 1.018 for RPBE, which brings the pure host to that functional's own volume. There is no spin–orbit coupling, and no vibration or temperature. Neighbours are listed out to 3.44 Å, or to 1.22 times the nearest one's distance if that is more. The clean fault's and the perfect crystal's values are from smaller cells, with their own meshes and cutoffs.", "known_errors": "No segregation energy has been checked directly. The changes that they imply in an intrinsic fault's energy missed their check against four measured alloys of Cu and Ag, with 5 to 10% of solute: all fell, as measured, but the median error was 75% (8 mJ/m²), and the three of Cu fell too far. Wider or longer cells, or denser k-meshes, moved the energies of ten substitutional solutes in nonmagnetic elemental metals by 0.005 eV (5%) on average, and at most by 0.02. Larger cells weren't tried in compounds. A search with three times the starts and no symmetry changed one of 13 cases drawn at random, none of them an interstitial, by over 0.01 eV. That was Ni in TiN, by 0.06, which can leave its site in several directions. A metal's expansion is an estimate, corrected by the finer mesh's stress and a guessed stiffness, and can differ by 0.05 Å from its relaxed structure's. Any checks and tests that are quoted were made in another program, our DFT code, on like cells. On six nonmagnetic solutes in metals, the two programs' segregation energies differed on average by 0.005 eV (6%) in r²SCAN, and 0.006 (9%) in PBEsol and RPBE.", "segregation_energy_on_the_site_nearest_the_fault's_middle_eV": {"r2SCAN": -0.047, "PBEsol": -0.035, "RPBE": -0.033}, "agreement": "The methods agree on the sign. They span 0.014, or 37% of their mean size.", "sites": [{"height_ang": 0.0, "segregation_energy_eV": {"r2SCAN": -0.047, "PBEsol": -0.035, "RPBE": -0.033}, "r2SCAN": {"without_the_guest": {"stacking": "hexagonal", "neighbours_ang": "6 Al at 2.821, 6 Al at 2.838"}, "neighbours_ang": "6 Al at 2.806, 6 Al at 2.822", "move_off_the_site_ang": 0.0, "bader_charge_e": -1.6, "segregation_on_the_coarser_mesh_eV": -0.051}}, {"height_ang": -2.32, "segregation_energy_eV": {"r2SCAN": 0.0, "PBEsol": -0.006, "RPBE": -0.007}, "r2SCAN": {"without_the_guest": {"stacking": "cubic", "neighbours_ang": "9 Al at 2.820, 3 Al at 2.838"}, "neighbours_ang": "3 Al at 2.774, 6 Al at 2.808, 3 Al at 2.843", "move_off_the_site_ang": 0.04, "bader_charge_e": -1.6, "segregation_on_the_coarser_mesh_eV": 0.004}}, {"height_ang": -4.62, "segregation_energy_eV": {"r2SCAN": -0.009}, "r2SCAN": {"without_the_guest": {"stacking": "cubic", "neighbours_ang": "9 Al at 2.820, 3 Al at 2.824"}, "neighbours_ang": "3 Al at 2.800, 9 Al at 2.810", "move_off_the_site_ang": 0.01, "bader_charge_e": -1.6, "segregation_on_the_coarser_mesh_eV": -0.008}}, {"height_ang": -6.93, "segregation_energy_eV": {"r2SCAN": -0.006}, "r2SCAN": {"without_the_guest": {"stacking": "cubic", "neighbours_ang": "12 Al at 2.822"}, "neighbours_ang": "12 Al at 2.807", "move_off_the_site_ang": 0.0, "bader_charge_e": -1.6, "segregation_on_the_coarser_mesh_eV": -0.029}}, {"height_ang": -9.24, "role": "the reference", "stands_at_eV": 0.0, "r2SCAN": {"without_the_guest": {"stacking": "cubic", "neighbours_ang": "12 Al at 2.821"}, "neighbours_ang": "12 Al at 2.808", "move_off_the_site_ang": 0.0, "bader_charge_e": -1.6}}], "change_in_the_fault's_energy_for_each_percent_of_those_sites_mJ_per_m2": {"about": "It's an estimate for dilute guests spread at random, with no segregation. One part sums the energies on the 5 atomic planes of Al nearest the fault, and is uncertain by about 0.7, from the reference alone. The other is from the clean fault's energies in our DFT code under biaxial strains of ±2%, as each per cent changes the lattice by −0.052%, taken as alike along all axes.", "r2SCAN": -1.6, "its_parts": {"from_the_sites": -1.5, "from_the_lattice": 0.0}}, "relaxation_volume_at_the_reference_from_the_cell's_pressure_r2SCAN_ang3": -2.5, "clean_fault_r2SCAN": {"energy_mJ_per_m2": 64.7, "expansion_along_the_normal_ang": 0.02, "volume_for_each_site_ang3": 15.91}, "perfect_crystal_r2SCAN": {"space_group": "Fm-3m (225)", "unstrained_cell_to_which_the_indices_refer": {"a_ang": 3.989, "b_ang": 3.989, "c_ang": 3.989, "alpha": 90.0, "beta": 90.0, "gamma": 90.0}, "bulk_modulus_at_fixed_shape_and_sites_GPa": 93}, "structures_r2SCAN": {"about": "The atoms are those nearest the guest, in Å from it, with z along the fault's normal.", "cell_ang": [[8.462, -4.885, 0.0], [0.0, 9.771, 0.0], [0.0, 0.0, 36.941]], "at_a_height_of_0.0_ang": ["Si 0.000 0.000 0.000", "Al 1.404 2.430 0.000", "Al 2.806 0.001 0.000", "Al -1.402 -2.431 0.000", "Al 1.402 -2.431 0.000", "Al -2.806 0.001 0.000", "Al -1.404 2.430 0.000", "Al -1.407 0.812 -2.308", "Al -1.407 0.812 2.308", "Al 0.000 -1.624 -2.308", "Al 0.000 -1.624 2.308", "Al 1.407 0.812 -2.308", "Al 1.407 0.812 2.308", "Al -2.818 -1.627 -2.317", "Al -2.818 -1.627 2.317", "Al 2.818 -1.627 -2.317", "Al 2.818 -1.627 2.317", "Al 0.000 3.254 -2.317", "Al 0.000 3.254 2.317", "Al -4.230 -2.442 0.000", "Al 0.000 4.885 0.000", "Al 4.230 -2.442 0.000", "Al -2.822 3.257 -2.317", "Al -2.822 3.257 2.317", "Al 1.410 -4.072 -2.317", "Al 1.410 -4.072 2.317", "Al -1.409 -0.813 -4.619", "Al -1.409 -0.813 4.619", "Al 0.000 1.627 -4.619", "Al 0.000 1.627 4.619"], "at_the_reference": ["Si 0.000 0.000 0.000", "Al 1.404 0.811 -2.290", "Al -1.404 -0.811 2.290", "Al 1.404 -0.811 2.290", "Al 0.000 -1.621 -2.290", "Al 0.000 1.621 2.290", "Al -1.404 0.811 -2.290", "Al 1.405 2.433 0.000", "Al 2.809 0.000 0.000", "Al -1.405 -2.433 0.000", "Al 1.405 -2.433 0.000", "Al -2.809 0.000 0.000", "Al -1.405 2.433 0.000", "Al 2.816 1.626 2.298", "Al -2.816 -1.626 -2.298", "Al 0.000 -3.252 2.298", "Al 2.816 -1.626 -2.298", "Al -2.816 1.626 2.298", "Al 0.000 3.252 -2.298", "Al 1.408 0.813 4.604", "Al -1.408 -0.813 -4.604", "Al 0.000 -1.626 4.604", "Al 1.408 -0.813 -4.604", "Al -1.408 0.813 4.604", "Al 0.000 1.626 -4.604", "Al -4.230 -0.815 2.298", "Al 2.821 3.256 -2.298", "Al -2.821 -3.256 2.298", "Al 4.230 0.815 -2.298", "Al -1.410 -4.071 -2.298"]}, "run_times": ["r²SCAN relaxation of the perfect crystal, in VASP (1 atoms): 258 s on 16 vCPUs (AMD EPYC).", "r²SCAN relaxation of a fault, with single points of it and of the perfect crystal, in VASP (16 atoms): 1,008 s on 32 vCPUs (AMD EPYC).", "a search of a guest's sites and forms on the learned potential PET-MAD (192 atoms): 87 s on 16 vCPUs (AMD EPYC).", "r²SCAN runs of the wide cell without a guest, in VASP, 2 runs (192 atoms): 2,483 to 6,340 s each on 32 vCPUs (AMD EPYC).", "r²SCAN relaxation and single point of a guest at one site, in VASP, 5 runs (192 atoms): 3,702 to 9,579 s each on 32 vCPUs (AMD EPYC, Intel Xeon).", "PBEsol search for the perfect crystal's volume, in VASP (1 atoms): 50 s on 16 vCPUs (AMD EPYC).", "PBEsol single points on r²SCAN's structures, in VASP, 3 runs (192 atoms): 2,084 to 3,332 s each on 32 vCPUs (AMD EPYC).", "RPBE search for the perfect crystal's volume, in VASP (1 atoms): 55 s on 16 vCPUs (AMD EPYC).", "RPBE single points on r²SCAN's structures, in VASP, 3 runs (192 atoms): 2,626 to 4,010 s each on 32 vCPUs (AMD EPYC)."]}